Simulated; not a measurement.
{"step": "Ru(CH2CHCHCH2)(CO)3* → Ru(CO)3* + CH2CHCHCH2*", "covered_by": "CH2CHCHCH2*, 3 in the cell, or 1.9 a nm²", "face": "Ru(0001)", "about": "Part of a network of reactions for the thermal atomic layer deposition of Ru on itself. The slab was cut from the crystal at rev-vdW-DF2's lattice (a = 2.711, c = 4.276 Å), and is 6.4 Å thick, with its lowest 50% of atoms held. In rev-vdW-DF2's tests of this slab with Cl, CO and an adatom, a finer k-mesh than the energies' moved an energy of adsorption by up to 0.01 eV (0.5%), a wider cell (where the site was the same) by 0.01 eV (0.6%), and more held layers by 0.07 eV (3.3%), where the percentages are of those energies' mean size.", "method": "Plane-wave PAW DFT in our DFT code. rev-vdW-DF2 made the structures and vibrations, from starts that learned potentials proposed, and r²SCAN+rVV10, optB88-vdW and RPBE are single points on those structures. optB88-vdW is close kin to rev-vdW-DF2, so their agreement shows little. RPBE has no dispersion, so it binds large fragments too weakly, to the slab and to each other. A star marks what is adsorbed. Energies are electronic, with no zero-point energy unless they say so. PET-MAD ran with D3 dispersion. The slab is Ru100, with its lowest 50 atoms held, in a cell of 1.59 nm² by 25 Å, with a dipole correction. Its k-mesh is 2×2 shifted for structures and 3×3 shifted for energies, which are extrapolated from a Gaussian smearing of 0.2 eV. Each energy had a search for lower electronic states. rev-vdW-DF2's also tested for a magnet, and the other methods have spin only where it found one. In a bond or a structure the slab's atoms are marked (s) and the layer's (l), and z is from the slab's highest atom under the layer alone. Atoms count as bonded within 1.22 times the sum of their covalent radii plus 0.1 Å, and hollows of different stacking aren't told apart. Wavenumbers are with the slab held still, so by the reduced mass the stretch of a bond to one of its atoms is too low, by up to about half where that atom is much the lighter. The layer is held still too, so the stretch of a heavy atom's bond to one of its light atoms can be several times too low. The layer's copies are spectators, and whatever the equation names is added to them. Every structure has that same count, which stay whole on the slab but are arranged anew, and its energy is taken against the layer alone, as its own search arranged it, which needn't be the lowest way. What is added can squeeze the spectators into the rest of a small cell, which can cost more than on a wide face at this coverage. Only a metal atom that is added, bare or in a complex, may bond to spectators, and not if one of its ligands is their like. Any other bond to one counts as another species, and so as another step. Whether such a layer would form, or last at a process's temperature, isn't tested here. Each reactant and product is at its lowest found, in a cell of its own with the whole layer. But Ru(CH2CHCHCH2)(CO)3* was sought by landing the free molecule, so a lower form may lie behind a barrier. A path may pass through such a form, and the values still count from the given one.", "the_layer_alone_in_rev-vdW-DF2": {"copies_by_their_bonds": {"C to 1 Ru (×2); C to 2 Ru; C to 3 Ru": 2, "C to 1 Ru (×2); C to 3 Ru (×2)": 1}}, "search": "The learned potential PET-MAD began 32 scans, tried tops in 96 further arrangements of the spectators, and refined the lowest. DFT tried 2 of its lowest paths, and a lower one may exist. Moves between sites, of the spectators too, are taken to be faster than the step.", "known_errors": ["Against 15 barriers of small molecules on Ru, Rh, Ir and NiAl, derived from measurements (three are those of functionals that match molecular beams, one of them RPBE), the mean absolute error was 0.41 eV (46% of the mean size) in rev-vdW-DF2, 0.50 (55%) in r²SCAN+rVV10, 0.35 (39%) in optB88-vdW and 0.16 (18%) in RPBE. On average rev-vdW-DF2 put the 7 from the gas 0.56 eV (77%) too low, the 5 splittings on the surface 0.29 eV (31%) too low and the 3 recombinations 0.28 eV (22%) too high. In rev-vdW-DF2, 29 differences between them of over 0.2 eV (0.87 on average) were 58% off, and 86% had the right sign. So rev-vdW-DF2 missed our pass mark (0.2 eV and 25%, with differences under 50% off and 85% right in sign). RPBE met it. Trends between faces are barely tested. No measured case had a halogen, a precursor or a large ligand, or was on Mo or a silicide.", "In all 26 whole reactions that were checked against tabulated enthalpies (of metal halides, carbonyls and RuO₄), all four methods put the way from the gaseous precursor to the film too far uphill, by a mean 1.6 to 1.9 eV a molecule (47% to 57% of the mean size). Their spread doesn't show this error, and how it's shared among the steps is unknown.", "That check is of clean faces. Among spectators only two values were checked, water's binding among O on Ru and CO's barrier to burning among O on Rh (with 0.44 of a layer, against the measured 0.5), and the mean absolute error was 0.18 eV (20% of the mean size) in rev-vdW-DF2, 0.33 (37%) in r²SCAN+rVV10, 0.18 (21%) in optB88-vdW and 0.27 (30%) in RPBE. These are too few for a pass.", "A lower arrangement may exist. A fragment that is no step's reactant has seldom had such a start.", "Of 161 random states and tops on covered faces, a search twice as long from another seed found one lower by over 0.1 eV for 29 (18%), by 1.12 eV at most, and only a higher one for 25. It found one for 1 of the 2 that had none.", "In 14 random cases with no spin in the narrower cells, VASP's r²SCAN+rVV10 gave the saddles' heights over their two ends within 0.008 eV of this program's on average (1.0% of their mean size), and 0.04 eV at worst."], "outcome": "The top is a saddle that was converged on DFT's forces, with a negative curvature along its mode. DFT relaxations from its two sides gave the structures before and after it. Those could stop at 0.05 eV/Å, so either may be a shelf and no true minimum.", "top_above_the_reactants_eV": {"covered": {"rev-vdW-DF2": 1.01, "r²SCAN+rVV10": 1.02, "optB88-vdW": 0.97, "RPBE": 0.98, "range": "0.05 eV, 5% of their mean size (0.05 eV without RPBE)"}, "clean": {"rev-vdW-DF2": 0.32, "r²SCAN+rVV10": 0.38, "optB88-vdW": 0.28, "RPBE": 0.3}}, "top_above_the_free_molecule_eV": {"covered": {"rev-vdW-DF2": -2.99, "r²SCAN+rVV10": -3.56, "optB88-vdW": -2.92, "RPBE": -0.04, "range": "3.52 eV, 148% of their mean size (0.64 eV without RPBE)", "signs": "agree"}, "clean": {"rev-vdW-DF2": -3.91, "r²SCAN+rVV10": -4.51, "optB88-vdW": -3.73, "RPBE": -1.31}}, "rise_of_the_top_from_the_clean_face_eV": {"rev-vdW-DF2": 0.92, "r²SCAN+rVV10": 0.94, "optB88-vdW": 0.81, "RPBE": 1.27, "range": "0.46 eV, 47% of their mean size (0.13 eV without RPBE)", "signs": "agree"}, "entrance": "PET-MAD pressed the molecule through the layer onto the slab and lifted it off in several ways, and DFT relaxed only the highest point of the lowest one or two, with the height of its centre held and springs that keep its bonds from stretching far, which can raise it. A point whose layer then moved by over 0.8 Å is passed over, so the easiest way in may be lower. It lay 2.5 Å from the slab, and at -0.56 eV against the free molecule in rev-vdW-DF2. So no clear barrier over the gas was seen, but the potential may hide one further in.", "rates": {"about": "By transition-state theory, at kT/h over the highest in free energy of the top and the two sides, with no tunnelling, diffusion or count of equivalent paths. Where two fragments meet, a constant is per site, and is to be multiplied by both coverages. The adsorbate's atoms vibrate harmonically on a rigid slab, with imaginary modes and those under 50 cm⁻¹ raised to that, which understates the entropy of what is loosely bound. They leave out the layer's own vibrations and the entropy of its arrangements. The products apart have no energy here, so no rise to them is counted.", "°C": [200, 300, 400], "forward": {"rev-vdW-DF2_zero_point_change_to_the_top_eV": -0.03, "rev-vdW-DF2_prefactor_over_the_top_at_300_°C_per_s": "6.0e+12", "log10_rate_constant_per_s": {"rev-vdW-DF2": [2.3, 4.2, 5.5], "r²SCAN+rVV10": [2.2, 4.1, 5.4], "optB88-vdW": [2.7, 4.5, 5.8], "RPBE": [2.6, 4.4, 5.7], "range": [0.5, 0.4, 0.4], "range_without_RPBE": [0.5, 0.4, 0.4]}}, "from_the_gas": {"about": "Of an ideal gas that is trapped at every collision, and then either leaves or takes this step, on 15 sites a nm². It assumes a free way to where the path begins, which may be a ready hole in the layer, so the real chance may be orders of magnitude lower.", "collisions_per_site_and_s_at_10_Pa": [5200.0, 4700.0, 4400.0], "log10_chance_per_collision_if_the_way_in_is_free": {"rev-vdW-DF2": [0.0, 0.0, 0.0], "r²SCAN+rVV10": [0.0, 0.0, 0.0], "optB88-vdW": [0.0, 0.0, 0.0], "RPBE": [-5.9, -6.1, -6.2], "range": [5.9, 6.1, 6.2], "range_without_RPBE": [0.0, 0.0, 0.0]}}}, "in_rev-vdW-DF2": {"apart": {"Ru(CH2CHCHCH2)(CO)3*": "Ru to 3 Ru; C to 1 Ru (×3); C to 3 Ru (×2); H to 1 Ru"}, "along_the_path": {"before": {"eV_against_the_top_on_the_structures_mesh": -0.93, "parting_Ru1–C2_Å": 2.12, "bonded": "Ru to 3 Ru; C to 1 Ru (×4); C to 2 Ru; H to 1 Ru; C to 3 Ru"}, "top": {"eV_against_the_top_on_the_structures_mesh": 0.0, "parting_Ru1–C2_Å": 2.83, "bonded": "Ru to 3 Ru; C to 2 Ru (×2); H to 1 Ru; C to 1 Ru (×2); C to 3 Ru"}, "after": {"eV_against_the_top_on_the_structures_mesh": -0.07, "parting_Ru1–C2_Å": 3.81, "bonded": "Ru to 3 Ru; C to 2 Ru (×2); C to 1 Ru (×2); C to 3 Ru"}}, "at_the_top": {"bonds_to_the_slab_Å": {"Ru1–Ru(s)": [2.48, 2.7, 2.71], "C7–Ru(s)": [2.26, 2.3], "H8–Ru(s)": [1.9], "C9–Ru(s)": [2.14, 2.52], "C12–Ru(s)": [2.06], "C14–Ru(s)": [1.97], "C16–Ru(s)": [1.99, 2.1, 2.15]}, "own_bonds_Å": {"C2–C5": 1.35, "C5–C7": 1.47, "C7–H8": 1.16, "C7–C9": 1.46, "Ru1–C12": 1.96, "C12–O13": 1.2, "Ru1–C14": 2.02, "C14–O15": 1.2, "Ru1–O17": 2.19, "C16–O17": 1.26}, "bader_charge_e": -1.49, "bader_charges_e": {"Ru1": 0.55, "C2": -0.07, "C5": -0.02, "C7": -0.19, "C9": -0.2, "C12": 0.64, "O13": -1.13, "C14": 0.68, "O15": -1.12, "C16": 0.35, "O17": -1.09}, "work_function_eV": {"the_layer_alone": 4.05, "with_it": 4.27}, "wavenumbers_cm-1": "41i 73 96 101 109 129 154 185 191 210 220 230 242 259 287 342 357 367 386 404 414 438 439 461 476 522 526 670 674 832 867 928 951 980 1060 1095 1214 1237 1313 1366 1369 1391 1547 1683 1707 2275 2657 2848 3018 3042 3135", "to_the_nearest_spectators_Å": ["H10–H(l) 1.90", "H11–H(l) 2.16", "O13–H(l) 2.37"], "structure_Å": "Ru1 0.00 0.00 2.11; C2 -2.46 0.16 3.50; H3 -2.44 -0.68 4.19; H4 -1.57 0.82 3.48; C5 -3.56 0.49 2.79; H6 -4.49 -0.06 2.95; C7 -3.57 1.62 1.85; H8 -2.48 2.03 1.79; C9 -4.48 2.76 1.90; H10 -3.90 3.72 1.95; H11 -5.29 2.78 2.64; C12 0.64 1.85 2.15; O13 1.03 2.55 3.05; C14 1.88 -0.75 2.07; O15 2.49 -1.06 3.05; C16 -1.04 -2.22 1.30; O17 -0.80 -1.99 2.52; Ru(s) 0.37 1.78 0.11; Ru(s) 1.73 -0.60 0.11; Ru(s) -0.99 -0.59 -0.09; Ru(s) -4.96 1.76 0.07; Ru(s) -2.33 1.76 -0.09; Ru(s) -3.72 4.11 -0.08; Ru(s) -2.34 -2.94 -0.03; Ru(s) 0.39 -2.99 -0.02; H(l) -4.68 5.31 2.63; H(l) -7.08 3.95 2.31; H(l) 1.50 4.60 1.96"}}, "notes_on_the_results": {"doubts": ["Ru(CH2CHCHCH2)(CO)3* has a ligand that touches its Ru only by another atom than the usual C, which is 2.65 Å away.", "Ru(CH2CHCHCH2)(CO)3* on the clean face has a ligand that touches its Ru only by another atom than the usual C, which is 2.66 Å away."]}, "run_times": ["a search for a fragment's layers with the learned potential PET-MAD (180 atoms): 3,199 s on 16 vCPUs (AMD EPYC).", "anneals by molecular dynamics, and relaxations with a learned potential, and not DFT (130 atoms): 150 s on one shared H100.", "relaxations with a learned potential, and not DFT (130 atoms): 1 s on one shared H100.", "rev-vdW-DF2 relaxation of a slab in our DFT code, 4 runs (130 atoms): 238 to 785 s each on 16 vCPUs (AMD EPYC, Intel Xeon).", "rev-vdW-DF2 single point on a slab in our DFT code, with a search for lower electronic states, 3 runs (130 to 147 atoms): 56 to 1,657 s each on 16 vCPUs (AMD EPYC, Intel Xeon).", "a search for a fragment's poses with the learned potential PET-MAD (117 atoms): 2,322 s on 16 vCPUs (AMD EPYC).", "a search for a step's saddles with the learned potential PET-MAD, 2 runs (117 to 147 atoms): 2,085 to 3,092 s each on 16 vCPUs (AMD EPYC).", "a search for a fragment's poses among spectators with the learned potential PET-MAD (147 atoms): 1,769 s on 16 vCPUs (AMD EPYC).", "rev-vdW-DF2 search for a saddle and its ends in our DFT code, with the learned potential PET-MAD choosing the steps (147 atoms): 2,185 s on 16 vCPUs (AMD EPYC).", "r²SCAN+rVV10 single point on a slab in our DFT code, with a search for lower electronic states, 2 runs (130 to 147 atoms): 566 to 1,085 s each on 16 vCPUs (AMD EPYC, Intel Xeon).", "optB88-vdW single point on a slab in our DFT code, with a search for lower electronic states, 2 runs (130 to 147 atoms): 159 to 168 s each on 16 vCPUs (AMD EPYC, Intel Xeon).", "RPBE single point on a slab in our DFT code, with a search for lower electronic states, 2 runs (130 to 147 atoms): 83 to 110 s each on 16 vCPUs (AMD EPYC).", "rev-vdW-DF2 force constants of an adsorbate by finite differences in our DFT code, 3 runs (147 atoms): 1,209 to 1,792 s each on 16 vCPUs (AMD EPYC, Intel Xeon)."]}